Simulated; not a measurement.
{"material": "amorphous SiO₂/largely crystalline HfO₂ with an oxide layer of Ce, at 3.6×10¹⁴ cations/cm²", "family": "thinner and thicker dipole layers between amorphous silica and largely crystalline hafnia", "design": {"dopant": "Ce", "codopant": null, "share": 50, "cations": 4}, "added_cations_1e14_per_cm2": {"Ce": 3.63}, "method": "Learned potentials made this structure. NEP89 quenched the two films, and PET-MAD relaxed them, and then, with every mass set to 25 u, melted the middle of the stack at 5000 K, held it at 3200 K for 4.5 ps, cooled it to 1400 K in 9 ps and then to 100 K, and relaxed it. r²SCAN at 500 eV (PAW, Γ point, dipole correction) then relaxed it for up to 12 steps, towards 0.12 eV/Å. Atoms tagged 0 stayed where the potentials put them, and those tagged 2 moved as one body. The undoped stacks' and crystalline oxides' values were calculated beforehand in the DFT code, with the same PAW files. A threshold shift is the vacuum step of a blank, which is the same stack with a layer of HfO₂, less this stack's. The blank's layer has as many cations as this one. What HSE06 adds to the blank is taken from a blank with eight. No cell was tested for whether bonds still join the silica to the hafnia.", "check_against_measurements": "At this dose the method failed its check. With La, Al and Y, mean shifts from the blank were 0.165 V off, where predicting no shift gives 0.166, though the three came out in the measured order. From the stack with no layer, which wasn't the check's zero, they were 0.05 V off. The measured values were interpolated or scaled from other doses, and the other elements and quantities are unchecked at this one. No measured shift was compared for Ce.", "limits": "There is no silicon channel, gate metal or fixed charge, and the layer was put at the interface by hand. The potentials have no explicit long-range electrostatics. PET-MAD's energies favour large dipoles more than r²SCAN's do, so it probably exaggerates differences between layers. The slab's free faces can set its gap. The melt's height is fixed by an assumed volume for each oxide, which the added thickness mostly repeats.", "note": "This is one small glass. Its step scatters from glass to glass by 0.6 to 1.2 V, depending on the layer, so only the mean of many is a prediction. A state's shares are as the DFT code divides it among the atoms, and another division would give other shares.", "zero_of_the_shifts": "The blank only adds HfO₂ to HfO₂, which should shift nothing, yet its vacuum step lies 0.21 ± 0.05 V from that of the stack with no layer, for an unknown cause. So the zero of these shifts is unsure by about that much, and those from the blank were mostly more negative than the measured ones.", "threshold_shift_of_all_cells_V": {"mean": -0.343, "standard_error": 0.061, "cells": 125, "mean_from_the_stack_with_no_layer": -0.133}, "r2SCAN": {"vacuum_step_hafnia_less_silica_eV": -1.607, "slab_gap_eV": 0.89, "highest_filled_state_shares": {"Si": 0.01, "O": 0.91, "Hf": 0.02, "Ce": 0.05}, "lowest_empty_state_shares": {"Si": 0.0, "O": 0.03, "Hf": 0.0, "Ce": 0.96}, "threshold_shift_V": -0.218, "largest_force_left_eV_per_angstrom": 0.115, "dopants": {"Ce": {"effective_coordination_number": 4.66, "oxygen_bond_angstrom": 2.229, "share_of_its_oxygens_on_Si": 0.53, "share_of_its_oxygens_on_Hf": 0.58}}, "Si_O_Si_bridges": 41, "oxygens_on_one_Si": 14, "O_O_bonds": 0}, "structure_from_the_learned_potentials": {"cell_angstrom": [10.5, 10.5, 28.0], "elements": "Si O Si O O O O O O Si O O Si O O O Si O O O Si O O O Si O O O O O Si O Si Si Si Si Si Si O O O O O Si Si O O O Si O O Si O Si Si O O Si O Si O O O O Si O O O O O Si O O Hf O O O O O O O O Hf Hf O Hf O O Hf O O O O O O O O O Hf Hf Hf Hf Hf Hf Hf O Hf O O O O O Hf Hf Hf Hf O O O Hf O O O Hf O O O Hf O O O O O Hf Hf O O O O Hf O Hf O O Ce O O Ce Ce O O O O Ce O O", "tags": "001010011000010001111111000001010000111000110110110101100110010001101110211221221112112121212112221212111221111211212211222211222212122112121221111111111111", "positions_angstrom": [[4.132, 8.754, 5.933], [2.688, 8.373, 5.232], [8.896, 8.817, 13.965], [7.721, 10.191, 6.294], [5.952, 0.218, 12.72], [3.812, 10.216, 6.541], [1.936, 1.716, 6.052], [3.984, 2.934, 10.168], [10.269, 7.979, 14.266], [5.612, 3.394, 6.645], [0.353, 2.418, 8.142], [10.269, 0.332, 6.648], [8.254, 7.881, 8.469], [1.156, 9.322, 11.97], [8.756, 3.938, 7.904], [3.432, 5.638, 8.352], [9.342, 2.672, 8.735], [0.87, 1.565, 12.355], [3.6, 6.193, 12.06], [6.572, 3.08, 10.616], [4.693, 6.596, 10.913], [5.243, 5.258, 10.188], [9.184, 2.937, 10.307], [1.387, 6.664, 10.108], [0.407, 1.832, 6.603], [3.043, 1.366, 8.321], [9.001, 9.326, 8.452], [4.945, 4.82, 6.222], [0.233, 7.231, 5.553], [8.522, 8.15, 12.43], [9.237, 6.753, 5.991], [3.833, 7.502, 9.846], [8.638, 3.799, 6.277], [2.546, 6.866, 8.976], [3.883, 5.871, 6.796], [1.753, 7.31, 6.079], [3.092, 5.173, 13.238], [7.958, 3.0, 11.397], [4.363, 9.165, 11.82], [9.83, 2.774, 5.776], [2.514, 5.866, 5.901], [5.71, 3.415, 8.249], [2.643, 0.693, 10.856], [1.238, 2.945, 13.109], [7.04, 8.724, 6.075], [5.052, 0.573, 10.019], [4.263, 4.781, 14.223], [8.46, 1.379, 8.257], [5.354, 3.715, 9.796], [7.963, 1.751, 12.382], [4.424, 7.41, 6.821], [7.41, 7.973, 11.247], [5.634, 8.903, 5.271], [9.143, 4.158, 13.628], [1.831, 0.272, 12.19], [9.16, 6.843, 7.614], [8.917, 5.226, 5.564], [3.648, 1.388, 9.827], [8.153, 7.294, 9.966], [3.354, 1.25, 6.753], [6.888, 8.104, 7.597], [2.701, 0.181, 13.614], [7.098, 3.296, 5.98], [4.581, 2.198, 6.241], [8.854, 0.055, 7.407], [2.552, 8.888, 19.121], [6.877, 9.395, 10.681], [1.863, 7.658, 7.698], [9.046, 2.826, 14.578], [6.072, 7.14, 11.617], [5.54, 10.12, 11.23], [8.114, 7.74, 5.329], [9.101, 1.635, 22.714], [6.785, 2.526, 17.717], [4.92, 8.132, 18.313], [6.292, 1.633, 22.764], [9.102, 5.138, 22.712], [4.0, 6.104, 16.807], [1.362, 3.384, 20.953], [3.857, 8.634, 22.715], [3.418, 0.064, 17.236], [5.156, 1.7, 18.746], [3.039, 1.343, 15.591], [10.396, 10.382, 22.341], [0.116, 3.804, 16.802], [3.754, 3.25, 18.613], [3.852, 1.64, 22.71], [3.466, 2.997, 16.598], [7.729, 1.635, 21.242], [8.439, 1.14, 16.578], [3.893, 6.883, 20.756], [1.808, 6.038, 13.819], [9.107, 8.636, 22.715], [8.085, 4.296, 12.4], [4.854, 0.741, 15.0], [3.849, 5.138, 22.716], [6.291, 5.133, 22.766], [3.886, 3.391, 20.756], [9.907, 7.338, 18.725], [5.146, 6.884, 22.341], [4.504, 9.675, 13.782], [2.48, 5.136, 21.24], [9.911, 3.609, 18.742], [1.514, 0.069, 18.26], [5.131, 4.618, 15.982], [6.612, 3.385, 20.952], [10.398, 6.884, 22.337], [1.23, 0.568, 16.289], [9.134, 6.94, 16.994], [7.851, 1.545, 19.218], [1.288, 7.06, 17.521], [9.138, 3.383, 20.758], [3.191, 6.919, 18.368], [10.284, 2.006, 16.075], [7.728, 5.135, 21.241], [4.763, 10.15, 18.649], [9.141, 10.383, 20.757], [1.042, 5.135, 22.763], [0.068, 4.02, 12.846], [8.584, 10.406, 18.393], [1.041, 1.634, 22.768], [6.298, 8.636, 22.767], [6.615, 10.384, 20.949], [5.141, 3.385, 22.339], [6.388, 2.892, 15.767], [9.144, 10.42, 13.968], [6.617, 6.886, 20.955], [5.149, 10.383, 22.34], [1.365, 10.385, 20.953], [3.891, 10.381, 20.758], [5.47, 4.1, 18.006], [9.141, 6.886, 20.755], [4.809, 8.279, 15.065], [2.484, 8.636, 21.241], [2.478, 1.635, 21.242], [2.45, 1.677, 19.157], [6.556, 10.152, 17.71], [1.368, 6.886, 20.947], [2.56, 3.744, 12.616], [10.392, 3.383, 22.341], [10.373, 1.513, 18.253], [7.733, 8.635, 21.242], [1.048, 8.633, 22.764], [2.824, 5.048, 19.128], [0.812, 7.274, 12.117], [8.109, 3.938, 18.2], [6.602, 5.901, 15.897], [7.383, 1.184, 14.344], [6.316, 7.803, 16.501], [10.399, 5.415, 19.134], [8.12, 8.521, 19.123], [9.196, 5.467, 14.528], [7.584, 8.724, 14.912], [0.229, 6.189, 15.785], [1.426, 2.518, 14.676], [10.398, 9.346, 18.327]]}, "structure_after_r2SCAN": {"cell_angstrom": [10.5, 10.5, 28.0], "elements": "Si O Si O O O O O O Si O O Si O O O Si O O O Si O O O Si O O O O O Si O Si Si Si Si Si Si O O O O O Si Si O O O Si O O Si O Si Si O O Si O Si O O O O Si O O O O O Si O O Hf O O O O O O O O Hf Hf O Hf O O Hf O O O O O O O O O Hf Hf Hf Hf Hf Hf Hf O Hf O O O O O Hf Hf Hf Hf O O O Hf O O O Hf O O O Hf O O O O O Hf Hf O O O O Hf O Hf O O Ce O O Ce Ce O O O O Ce O O", "tags": "001010011000010001111111000001010000111000110110110101100110010001101110211221221112112121212112221212111221111211212211222211222212122112121221111111111111", "positions_angstrom": [[4.132, 8.754, 5.933], [2.688, 8.373, 5.232], [8.952, 8.987, 13.869], [7.721, 10.191, 6.294], [6.017, 0.238, 12.656], [3.812, 10.216, 6.541], [1.936, 1.716, 6.052], [3.962, 2.994, 10.146], [10.348, 8.139, 14.112], [5.612, 3.394, 6.645], [0.353, 2.418, 8.142], [10.269, 0.332, 6.648], [8.254, 7.881, 8.469], [1.092, 9.385, 11.852], [8.756, 3.938, 7.904], [3.432, 5.638, 8.352], [9.342, 2.672, 8.735], [0.804, 1.643, 12.243], [3.592, 6.28, 11.974], [6.54, 3.123, 10.61], [4.708, 6.658, 10.853], [5.267, 5.317, 10.142], [9.178, 2.983, 10.296], [1.388, 6.684, 10.126], [0.407, 1.832, 6.603], [3.043, 1.366, 8.321], [9.001, 9.326, 8.452], [4.945, 4.82, 6.222], [0.233, 7.231, 5.553], [8.525, 8.25, 12.381], [9.237, 6.753, 5.991], [3.836, 7.552, 9.788], [8.638, 3.799, 6.277], [2.546, 6.866, 8.976], [3.883, 5.871, 6.796], [1.753, 7.31, 6.079], [3.045, 5.235, 13.084], [7.937, 3.1, 11.356], [4.359, 9.238, 11.768], [9.83, 2.774, 5.776], [2.514, 5.866, 5.901], [5.71, 3.415, 8.249], [2.636, 0.752, 10.832], [1.193, 3.051, 12.928], [7.04, 8.724, 6.075], [5.061, 0.645, 9.995], [4.18, 4.829, 14.098], [8.46, 1.379, 8.257], [5.338, 3.762, 9.775], [7.95, 1.883, 12.378], [4.424, 7.41, 6.821], [7.403, 8.024, 11.211], [5.634, 8.903, 5.271], [9.144, 4.328, 13.504], [1.765, 0.341, 12.122], [9.16, 6.843, 7.614], [8.917, 5.226, 5.564], [3.65, 1.442, 9.812], [8.174, 7.301, 9.973], [3.354, 1.25, 6.753], [6.888, 8.104, 7.597], [2.612, 0.244, 13.542], [7.098, 3.296, 5.98], [4.581, 2.198, 6.241], [8.854, 0.055, 7.407], [2.538, 9.144, 18.958], [6.866, 9.417, 10.588], [1.863, 7.658, 7.698], [9.034, 3.05, 14.507], [6.07, 7.197, 11.595], [5.557, 10.165, 11.174], [8.114, 7.74, 5.329], [9.089, 1.917, 22.544], [6.781, 2.788, 17.588], [4.943, 8.41, 18.191], [6.28, 1.914, 22.594], [9.09, 5.419, 22.541], [4.058, 6.337, 16.67], [1.35, 3.666, 20.782], [3.845, 8.915, 22.545], [3.446, 0.337, 17.098], [5.16, 1.982, 18.634], [3.045, 1.581, 15.457], [10.384, 10.664, 22.17], [0.173, 4.042, 16.66], [3.759, 3.522, 18.459], [3.84, 1.922, 22.54], [3.46, 3.238, 16.456], [7.717, 1.916, 21.071], [8.5, 1.326, 16.427], [3.881, 7.165, 20.585], [1.768, 6.117, 13.678], [9.095, 8.918, 22.544], [8.042, 4.431, 12.317], [4.813, 0.996, 14.784], [3.837, 5.419, 22.545], [6.279, 5.415, 22.595], [3.874, 3.673, 20.585], [9.921, 7.62, 18.576], [5.134, 7.166, 22.171], [4.469, 9.842, 13.7], [2.468, 5.417, 21.069], [9.914, 3.862, 18.603], [1.533, 0.324, 18.12], [5.148, 4.828, 15.81], [6.6, 3.666, 20.781], [10.386, 7.166, 22.166], [1.237, 0.791, 16.155], [9.152, 7.161, 16.862], [7.876, 1.829, 19.056], [1.311, 7.323, 17.37], [9.126, 3.665, 20.587], [3.228, 7.191, 18.209], [10.306, 2.226, 15.942], [7.716, 5.416, 21.07], [4.802, 10.434, 18.502], [9.129, 10.664, 20.587], [1.03, 5.417, 22.592], [0.025, 4.125, 12.656], [8.602, 10.676, 18.242], [1.029, 1.915, 22.598], [6.286, 8.918, 22.596], [6.603, 10.665, 20.778], [5.129, 3.666, 22.168], [6.37, 3.064, 15.64], [9.212, 10.577, 13.84], [6.605, 7.167, 20.784], [5.137, 10.664, 22.169], [1.353, 10.666, 20.782], [3.879, 10.663, 20.588], [5.486, 4.359, 17.845], [9.129, 7.168, 20.584], [4.882, 8.55, 15.045], [2.472, 8.917, 21.071], [2.466, 1.917, 21.071], [2.444, 1.965, 18.991], [6.568, 10.463, 17.54], [1.356, 7.168, 20.776], [2.508, 3.843, 12.411], [10.38, 3.665, 22.171], [10.394, 1.784, 18.117], [7.721, 8.916, 21.072], [1.036, 8.915, 22.594], [2.832, 5.326, 18.959], [0.695, 7.347, 12.082], [8.143, 4.198, 17.987], [6.609, 6.094, 15.628], [7.374, 1.293, 14.302], [6.405, 7.962, 16.435], [10.416, 5.678, 18.942], [8.112, 8.782, 18.935], [9.307, 5.697, 14.303], [7.703, 8.905, 14.888], [0.264, 6.29, 15.747], [1.413, 2.716, 14.514], [10.404, 9.613, 18.161]]}, "run_times": ["melt and quench of 2 cells with the learned potential PET-MAD, 64 runs (156 atoms): 2,606 to 5,207 s each on 4 vCPUs (AMD EPYC, Intel Xeon).", "r²SCAN relaxation, 128 runs (156 atoms): 310 to 4,120 s each on 16 vCPUs (AMD EPYC, Intel Xeon).", "HSE06 single point, 4 runs (156 atoms): 414 to 1,351 s each on 16 vCPUs (AMD EPYC)."]}